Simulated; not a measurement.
{"formula": "TlInP2Se6", "space_group": "P-1", "property": "relaxed structure and ground state", "method": {"name": "AM05", "program": "VASP 6.6.1", "in_general": "The crystal is relaxed with density functional theory in VASP, a plane-wave PAW code, using AM05, a GGA functional, with spin. DFT starts from a learned potential's guess (PET-MAD or PET-OMat) where that lies near the starting structure, and from the starting structure too where the guess goes far. A few collinear magnetic orders are tried wherever a moment survives, and the relaxation keeps the starting symmetry unless such an order lowers it. All this is at 0 K, for perfectly ordered crystals, without zero-point energy, spin–orbit coupling, a Hubbard U or long-range dispersion forces. VASP gives the energies, forces and stresses, and our own optimiser moves the atoms and the cell, with the stress corrected for the finite cutoff.", "caveats": ["Spin–orbit coupling, which is left out, may narrow this gap. In our tests on 202 insulators with thallium, pooled over methods from PBE and r²SCAN to hybrids and G₀W₀, it took 0.15 eV off the gap in the median, and up to 1.0."]}, "values": {"volume_Å3_per_atom": 30.51, "density_g_per_cm3": 4.65, "formation_energy_eV_per_atom": -0.29, "band_gap_eV": 1.59, "least_direct_gap_eV": 1.66, "magnetic_order": "none"}, "structure": {"cell": {"a": 6.499, "b": 8.42, "c": 12.132, "alpha": 104.86, "beta": 94.6, "gamma": 105.54}, "sites": [["Tl", "2i", 0.1635, 0.2897, 0.0343], ["In", "2i", 0.2894, 0.0719, 0.5936], ["P", "2i", 0.1131, 0.6951, 0.2859], ["P", "2i", 0.1948, 0.9475, 0.2422], ["Se", "2i", 0.0023, 0.2447, 0.5425], ["Se", "2i", 0.1095, 0.9868, 0.773], ["Se", "2i", 0.1408, 0.4933, 0.8432], ["Se", "2i", 0.3188, 0.9171, 0.0822], ["Se", "2i", 0.4128, 0.6229, 0.2942], ["Se", "2i", 0.4431, 0.1324, 0.3914]], "relaxed_in": "AM05", "starting_structure": "a measured one from the Crystallography Open Database", "before_relaxation": {"space_group": "P-1", "cell": {"a": 6.431, "b": 7.5, "c": 12.124, "alpha": 100.55, "beta": 93.74, "gamma": 113.45}, "sites": [["Tl", "2i", 0.1888, 0.3281, 0.0387], ["In", "2i", 0.2938, 0.0696, 0.5937], ["P", "2i", 0.066, 0.6531, 0.2967], ["P", "2i", 0.1999, 0.946, 0.2467], ["Se", "2i", 0.0563, 0.285, 0.5373], ["Se", "2i", 0.0946, 0.9807, 0.7765], ["Se", "2i", 0.2043, 0.5604, 0.8306], ["Se", "2i", 0.329, 0.9095, 0.0897], ["Se", "2i", 0.3573, 0.5744, 0.3171], ["Se", "2i", 0.4689, 0.1586, 0.39]]}}, "measured": ["Measured at 175 K: a = 6.431 Å, b = 7.500 Å, c = 12.124 Å, α = 100.55°, β = 93.74° and γ = 113.45° (McGuire et al., Chemistry of Materials, 2005; COD 4000513). The relaxed volume is 17.1% larger. In the measured cell, the relaxed fractional coordinates put the farthest atom 0.56 Å from its measured place."], "notes_on_the_results": {"notes": ["Relaxed TlInP₂Se₆: space group P-1, 20 atoms in the primitive cell, 30.51 Å³ per atom, 4.65 g/cm³", "Neighbours: Tl has 6 Se at 3.16 to 3.71 Å [1 more Se at 3.91 Å]. In has 6 Se at 2.71 to 2.83 Å [InSe₆ octahedron, angles 83 to 101°]. P1 and P2 have 3 Se at 2.14 to 2.25 Å and 1 P at 2.26 Å. Se1 and Se6 have 1 P at 2.25 Å and 2 In at 2.78 to 2.83 Å. Se2 and Se5 have 1 P at 2.19 to 2.20 Å, 1 In at 2.71 to 2.72 Å (P–Se–In 102 to 103°) and 1 Tl at 3.45 to 3.56 Å. Se3 has 1 P at 2.14 Å and 2 Tl at 3.23 and 3.24 Å. Se4 has 1 P at 2.14 Å and 2 Tl at 3.16 and 3.71 Å. The shortest Tl–P distance is 3.67 Å and In–In 3.93 Å.", "The strongest bonds, judged by their lengths, form layers, and the shortest contact between those is Se–Se at 3.45 Å.", "DFT ends in this structure both from the starting structure and from a learned potential's guess.", "Formation energy: −0.290 eV per atom, from hcp Tl (space group P6_3/mmc), tetragonal In (space group I4/mmm), black P (space group Cmce; measured enthalpies usually start from red P or else from white P, which lies higher) and trigonal Se (space group P3_121).", "Magnetism: no moments survive from a start with parallel spins.", "Band gap (AM05): 1.59 eV, indirect, from a point near k = (0.39, −0.03, 0.35) to a point near k = (0, 0.04, −0.33). The least direct gap is 1.66 eV, at a point near k = (0.02, 0.05, −0.39). Spin–orbit coupling, which is left out, may narrow this gap. In our tests on 202 insulators with thallium, pooled over methods from PBE and r²SCAN to hybrids and G₀W₀, it took 0.15 eV off the gap in the median, and up to 1.0. Here k is in the reciprocal axes of the conventional cell."]}, "run_times": {"this_calculation": ["VASP, AM05 single point, 2 runs (20 atoms, 12 k-points, spin-polarised, light settings): 99 s to 1.9 min each on 32 vCPUs (AMD EPYC).", "The learned potential PET-OMat, finite-difference Hessian to precondition DFT's relaxation, 6 runs (20 atoms): 12 to 15 s each on 4 vCPUs (AMD EPYC), summing to 82 s.", "VASP, AM05 relaxation, 6 runs (20 atoms): from 1.7 min (6 k-points, 3 steps) to 14 min (40 k-points, 3 steps) on 32 vCPUs, summing to 50 min.", "VASP, AM05 single point with band energies (20 atoms, 18 k-points, bands at 210 k-points): 21 min on 32 vCPUs (AMD EPYC).", "Together these used 40 vCPU-hours."]}}